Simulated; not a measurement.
{"property": "core-level binding energies and their shifts (XPS)", "surface": "amorphous Si₃N₄ with 4.3 F and 4.3 NH per nm²", "species": "MeOH (methanol), adsorbed whole. Its O is bonded to 1 Si of the surface. It donates 1 hydrogen bond.", "structure_from": "r²SCAN+rVV10 in our DFT code relaxed it, after a search with a learned potential. It's the lowest structure found in which the adsorbate stays whole, and its reactions, which may lead lower, weren't searched for. In that functional it lies at -0.71 eV from the clean slab and the free adsorbate.", "series": ["Core levels after adsorption of water and the alcohols, ROH, on amorphous Si₃N₄ with 4.3 F and 4.3 NH per nm², changing the group R"], "slab": "The slab was cut from a glass that learned NEP potentials quenched from the melt, and that r²SCAN+rVV10 relaxed to zero stress. Its lower part is held, and the cut bonds there are capped with H. The learned PET-MAD-S 1.6 annealed both the glass and the slab's top, and r²SCAN+rVV10 then chose among several forms. Here its cell has 31 Si, 41 N, 22 H, 5 F, C and O in all, on 1.16 nm², which makes 0.86 of the added species per nm². This is one patch of 1.2 nm² of one glass, whose sites differ from each other and from other patches'. Its top has tetrahedra that share an edge, which may be unusually reactive. The clean face is metastable, as a rearranged form of a slab of 95 atoms lies about 1.7 eV lower in r²SCAN+rVV10.", "definition": "A binding energy is the energy that takes one electron out of that atom's core shell, with the other electrons relaxed and the nuclei held, as in the main line of an X-ray photoelectron spectrum (XPS). It counts from the clean face's vacuum level, with the substrate's own lines held where they are on the clean face, as spectra are aligned in practice. A measured spectrum counts from the sample's Fermi level, and so lies several eV lower, so it's the distances between the lines here, the substrate's included, that compare with one. A shift is this line less the other, so that a positive one is a higher binding energy. Its initial-state part is the change in the depth of the shell's Kohn–Sham level without a hole, and its final-state part is the rest, which is negative where the hole is better screened. Satellites, multiplets and vibrations are left out.", "method": "Plane-wave PAW DFT in VASP 6.6.1, in r²SCAN, HSE06 and PBEsol, all on that one structure, with a cutoff of 450 eV, real-space projectors, Gaussian smearing of 0.05 eV, the Γ point, and the Coulomb kernel cut off across the vacuum. The PAW files are Si_GW, N_GW, H, F, C and O. Each energy is the difference of two self-consistent total energies, with and without the hole (ΔSCF). The hole is spherical and has no spin, and the rest of the core is frozen. The runs have no spin. The electron leaves the slab. Our own classical correction turns the thin slab, with a hole in every cell, into a thick solid with one hole. It treats the hole as a charge in a layered dielectric (after Komsa and Pasquarello, Phys. Rev. Lett. 110, 095505, 2013), whose permittivity is the slab's own answer to a field in r²SCAN. With a hole the bands' fillings are held, with few or no empty bands, so VASP's warnings of too few bands and of their order are expected. The energy is minimised until a step gains under 3 meV, or for at most 16 steps (twice, if those still gain over 30), in PBEsol from the ground state's orbitals, and then in each other functional from the last one's. That aims at the state which grows out of the ground state, though where the hole pulls an empty level down, electrons can drift into it. Charges are Bader's, from critic2, and count the hole's own. They're only a rough guide to a shift, since a hole makes its atom's basin swell, and the border between two atoms of one element moves easily. So a species' gain of Bader electrons overstates what the hole draws from the slab, most of all where its atom is bonded to the surface. A bond here is a distance within about 0.4 Å of the sum of two covalent radii.", "scale": "The calculation gives only differences, so each functional is made to match one measured line of each element, which no shift depends on: O 1s at 539.9 eV in H2O gas (as given by Ozaki et al., 2016); C 1s at 290.84 eV in CH4 gas (as given by Wang and Chong, 2025); Si 2p3/2 at 107.1 eV in SiH4 gas (our estimate from the 107.3 eV that Ozaki et al., 2016 give for Si 2p, which we take for the doublet's centre); N 1s at 405.52 eV in NH3 gas (as given by Jana and Herbert, 2023).", "known_errors": "Our lab check was on OH, water and small molecules on oxides, half of them on TiO₂. r²SCAN missed 14 measured shifts between two lines of one element in one sample by 0.30 eV on average, or 11% of their mean size (HSE06 by 0.31 eV and PBEsol by 0.29 eV), and by 1.1 at most, and had the right sign in 14 of the 14 of 0.2 eV or more. It missed 4 distances between lines of unlike elements by 0.34 eV on average, or 0.16% (HSE06 by 0.26 eV and PBEsol by 0.53 eV), and by 0.5 at most. That met our own marks. It had no case like this one, with such a species on this sort of substrate, so these values' errors may be larger. On the molecules by which we chose the PAW files, r²SCAN's shifts differed on average from those of all-electron PySCF, whose whole core relaxes, by 0.03 eV for O (2%; 8 molecules; 0.05 eV in the final-state part alone), 0.05 eV for C (1%; 10 molecules; 0.03 eV in the final-state part alone), 0.18 eV for Si (7%; 6 molecules; 0.11 eV in the final-state part alone) and 0.04 eV for N (1%; 8 molecules; 0.02 eV in the final-state part alone). In tests on a few insulators and semiconductors, a line moved by 0.03 eV on average and 0.16 at most with the holes twice as far apart, at the same coverage (21 holes, in PBEsol); by 0.03 eV on average and 0.10 at most with a thicker slab (9 holes, in PBEsol); by 0.01 eV on average and 0.08 at most with a finer k-mesh (15 holes, in PBEsol); by 0.03 eV on average and 0.13 at most with a cutoff of 600 eV and exact projectors (9 holes, in r²SCAN). Between our thin slabs of one compound, the distance of the substrate's own lines from each other varies by up to about 0.4 eV (0.7 in SrTiO₃). No shift of a surface species from a free molecule was checked against measurements, and such a one also has the error of the face's vacuum level. The lines are for this coverage, and include the field of the species in the other cells. In three PBEsol tests outside metals, a quarter of the coverage moved a line by 0.14 to 0.37 eV, or 14 to 27% of the species' change to the vacuum level. A line also depends on its structure: bonds 0.02 Å shorter moved one molecule's Hf 4f by 0.22 eV.", "substrate": {"about": "Its own lines are of a hole on one atom near the clean slab's middle, which is only 5 Å under its outermost atoms, moved by their initial-state shifts to the mean of that element's atoms there.", "binding_energy_eV": {"Si 2p3/2": {"r²SCAN": 107.01, "HSE06": 107.09, "PBEsol": 106.86}, "N 1s": {"r²SCAN": 402.81, "HSE06": 402.91, "PBEsol": 402.93}}, "standard_deviation_of_those_atoms'_levels_in_r²SCAN_eV": {"Si": 0.25, "N": 0.38}, "electronic_permittivity_in_the_slab's_middle_in_r²SCAN": 4.1, "change_of_the_vacuum_level_from_the_clean_face's_in_r²SCAN_eV": -0.48}, "lines": [{"line": "O 1s", "atom": "O1", "which_is": "O in MeOH, bonded to H and C, and to Si of the surface", "atoms_like_it_with_itself": 1, "bond_lengths_ang": {"H": [0.99], "C": [1.44], "surface Si": [2.01]}, "hydrogen_bonds": ["donated to N, 1.84 Å from the H"], "height_over_the_clean_face's_outermost_heavy_atom_ang": 0.0, "binding_energy_eV": {"r²SCAN": 538.91, "HSE06": 538.93, "PBEsol": 538.92}, "shifts": [{"from": "free MeOH's O bonded to H and C", "eV": {"r²SCAN": -0.19, "HSE06": -0.17, "PBEsol": -0.26}, "initial-state_part_in_r²SCAN_eV": 2.0, "final-state_part_in_r²SCAN_eV": -2.19}], "in_r²SCAN": {"bader_charge_without_and_with_the_hole_e": [-1.3, -0.8], "species'_gain_of_bader_electrons_with_the_hole": 0.2, "correction_for_the_hole's_images_already_included_eV": 2.51}}, {"line": "C 1s", "atom": "C2", "which_is": "C in MeOH, bonded to 3 H and O", "atoms_like_it_with_itself": 1, "bond_lengths_ang": {"H": [1.09, 1.09, 1.09], "O": [1.44]}, "height_over_the_clean_face's_outermost_heavy_atom_ang": 1.2, "binding_energy_eV": {"r²SCAN": 292.19, "HSE06": 292.24, "PBEsol": 292.07}, "shifts": [{"from": "free MeOH's C bonded to 3 H and O", "eV": {"r²SCAN": -0.32, "HSE06": -0.28, "PBEsol": -0.41}, "initial-state_part_in_r²SCAN_eV": 1.09, "final-state_part_in_r²SCAN_eV": -1.41}], "in_r²SCAN": {"bader_charge_without_and_with_the_hole_e": [0.47, -0.61], "species'_gain_of_bader_electrons_with_the_hole": 0.15, "correction_for_the_hole's_images_already_included_eV": 2.71}}, {"line": "Si 2p3/2", "atom": "Si3", "which_is": "surface Si bonded to 4 N, and to O of the species", "atoms_like_it_with_itself": 1, "bond_lengths_ang": {"N": [1.73, 1.78, 1.82, 1.84], "species O": [2.01]}, "height_over_the_clean_face's_outermost_heavy_atom_ang": -1.6, "binding_energy_eV": {"r²SCAN": 107.14, "HSE06": 107.22, "PBEsol": 106.98}, "shifts": [{"from": "the substrate's own line", "eV": {"r²SCAN": 0.12, "HSE06": 0.13, "PBEsol": 0.12}, "initial-state_part_in_r²SCAN_eV": 0.07, "final-state_part_in_r²SCAN_eV": 0.05}], "in_r²SCAN": {"bader_charge_without_and_with_the_hole_e": [3.07, 2.92], "correction_for_the_hole's_images_already_included_eV": 2.25}}], "agreement_of_the_functionals": {"shifts_whose_sign_they_agree_on": 3, "shifts_whose_sign_they_disagree_on": 0, "their_mean_span": "0.08 eV, or 36% of the shifts' mean size"}, "clean_face's_top_atoms'_binding_energies_in_r²SCAN_eV": ["Si bonded to F and 3 N, 2.2 Å deep: 107.42", "Si bonded to F and 3 N, 1.5 Å deep: 107.99", "Si bonded to 4 N, 3.0 Å deep: 107.02"], "structure": {"about": "In Å, with z along the outward normal. The atoms with lines are numbered, and the rest of the species and the slab's nearest atoms follow.", "cell_ang": [[10.728, 0.0, 0.0], [0.593, 10.854, 0.0], [0.0, 0.0, 21.0]], "atoms": ["O1 0.00 0.00 0.00", "C2 -0.03 0.72 1.25", "Si3 -1.15 0.62 -1.52", "H 0.39 1.72 1.13", "H -1.07 0.80 1.54", "H 0.52 0.14 1.99", "H 0.90 0.09 -0.42", "N -2.55 0.06 -0.67", "N -0.45 2.24 -1.31", "N -0.27 -0.63 -2.50", "N -2.32 1.04 -2.88", "N 1.84 0.63 -1.90", "H 2.79 0.86 -1.64", "H -2.48 -0.69 0.01", "Si -3.40 -0.09 -2.17", "Si 0.96 2.07 -2.35", "Si 1.40 -0.70 -3.00", "N 0.07 1.93 -3.83", "Si -1.35 -1.55 -3.52", "Si -1.49 3.63 -1.43", "F 3.73 -1.07 -0.79", "N -2.94 -1.59 -2.89", "Si -2.90 2.42 -3.70", "F -1.97 4.02 0.03", "N -3.01 3.57 -2.38"]}, "run_times": ["the ground state of a slab in VASP, in PBEsol and then r²SCAN and then HSE06, with its answer to a field (101 atoms): 481 s on 16 vCPUs (Intel Xeon).", "a core hole of a slab in VASP, in PBEsol and then r²SCAN and then HSE06, 3 runs (101 atoms): 288 to 438 s each on 16 vCPUs (AMD EPYC, Intel Xeon)."]}